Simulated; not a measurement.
{"formula": "Ca8B3N8", "space_group": "C2/m", "property": "orbital make-up of the electronic states", "method": {"name": "r²SCAN, with Löwdin's projections of the states", "program": "our DFT code", "known_error": "In our tests on 61 crystals, our DFT code and VASP agreed within 0.05 eV on a centre and 1 point on a share nine times in ten, but another choice of orbitals often changes a share by 10 to 60% of itself, and typically moves a centre by 0.1 eV, or by 0.3 for an early metal's d and 0.7 for a metal's p."}, "notes": ["Our DFT code projects the states on free atoms' orbitals, made orthogonal by Löwdin's method, and our own script averages over energy, so counts and shares are approximate.", "A shell's centre is the mean energy of the middle 80% of its filled states, over all its element's atoms, and its marks are the means around their 10% and 90% points. Its count includes its share of the bonds, so a formally empty shell has one too.", "What a shell has below the lowest energy that is counted, as in the 2s bands of N, O and F, is left out, so its count can be short.", "Energies are from the Fermi level, and states are counted down to −12 eV. A shell may have gaps between its marks, so its centre is a mean and needn't be a level. Weight in a distant band can pull a mark far out, and the centre too.", "Densities of states are of both spins, and are converged to about 5%, except beside narrow peaks and in dips. Those at the Fermi level are averaged over about 0.1 eV, so beside a steep edge they take in its tail.", "The rest of the states lies in shells that aren't named, such as most elements' outer s, or in no orbital, as between the atoms. Most metals' empty p shells aren't projected on, so their neighbours' counts and shares take in part of that weight.", "The empty d shell of Ca is projected on for the shares, and not for the counts.", "The d shell of Ca is wide enough to take in part of the neighbours' states, so its weight at the Fermi level can be too high.", "The remaining notes are on the crystal's structure and ground state.", "r²SCAN can give a metal moments that are too large, or that the real one lacks, and can choose the wrong order."], "caution": "The crystal's structure or ground state is in some doubt; see the notes after the results.", "values": {"filled_shells": {"B 2p": {"electrons_per_atom": 1.4, "centre_eV": -5.76, "lower_mark_eV": -6.3, "upper_mark_eV": -5.2}, "N 2p": {"electrons_per_atom": 4.6, "centre_eV": -4.25, "lower_mark_eV": -6.7, "upper_mark_eV": -2.5}}, "states_at_the_fermi_level_per_eV_per_atom": null, "mean_states_per_eV_per_atom_in_ranges_from_the_fermi_level": {"−1.5 to 0 eV": 0.035, "−0.3 to 0 eV": 0.13, "0 to 0.3 eV": 0.031, "0 to 1.5 eV": 0.36}, "shares_at_the_fermi_level_percent": {"Ca 3d": 40, "N 2p": 20, "B 2p": 8, "the rest": 32}, "states_at_the_fermi_level_per_eV_per_atom_of_its_element": null}, "structure": {"cell": {"a": 17.008, "b": 4.892, "c": 6.853, "beta": 106.93}, "sites": [["Ca", "4i", 0.1035, 0, 0.4407], ["Ca", "4i", 0.1749, 0, 0.9818], ["Ca", "4i", 0.3016, 0, 0.6894], ["Ca", "4i", 0.4661, 0, 0.2397], ["B", "2a", 0, 0, 0], ["B", "4i", 0.3119, 0, 0.2974], ["N", "4i", 0.0204, 0, 0.822], ["N", "4i", 0.2267, 0, 0.3327], ["N", "4i", 0.3202, 0, 0.0863], ["N", "4i", 0.3892, 0, 0.4825]], "relaxed_in": "r²SCAN", "starting_structure": "a calculated one from the Alexandria database"}, "ground_state": {"method": "r²SCAN", "program": "our DFT code", "energy_above_hull_meV_per_atom": 81, "magnetic_order": "ferromagnetic", "kind_of_order_is_decided_in_this_method": false}, "notes_on_the_results": {"notes": ["No value is given for the states at the Fermi level, since the states vary too steeply with energy there for an average to describe them.", "Within 1.5 eV of the Fermi level the density of states, per eV and atom and averaged over about 0.1 eV, is highest (0.56) at +0.45 eV. It stays above half of that from +0.33 to +0.97 eV. Unaveraged, it is under 0.002, as in a gap or a very light band, from about −2.07 to −0.92 eV.", "The remaining notes are on the crystal's structure and ground state.", "The magnetic order is undecided, since no order with opposed spins was tried.", "The ground state's bands, in r²SCAN, touch or overlap only slightly, and that functional can close a real gap."]}, "run_times": {"this_property": ["Our DFT code, r²SCAN single point with density of states, 2 runs (19 atoms, 384 k-points, 1,960-point k-mesh for the density of states, spin-polarised): 2.8 to 3.0 min each on 16 vCPUs (AMD EPYC).", "Of these, the runs added for the analysis of the shells (methods run: r²SCAN) used 45 vCPU-minutes.", "Of these, the runs added for the analysis of the Fermi level (methods run: r²SCAN) used 49 vCPU-minutes.", "A calculation may also rest on runs that weren't added for it."]}}